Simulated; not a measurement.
{"formula": "NaGdGe2O6", "space_group": "C2/c", "property": "band gap", "method": {"name": "HSE06, without phonons or spin–orbit coupling", "program": "dft", "known_error": "In our tests on crystals other than halides to which it gave 4 to 6 eV, HSE06 missed 14 measured band gaps by 0.4 eV on average, nearly always too narrow, and 28 edges of absorption by as much, either way."}, "notes": ["HSE06 with spin–orbit coupling isn't set up here for magnets.", "Coordinates of k are in the reciprocal axes of the conventional cell.", "The remaining notes are on the crystal's structure and ground state.", "r²SCAN can choose the wrong magnetic order, or give one to a crystal that really has none."], "values": {"band_gap_eV": 5.35, "gap_type": "direct", "valence_top_at": "Γ", "conduction_bottom_at": "Γ", "least_direct_gap_eV": 5.35, "band_gap_with_spin_orbit_eV": null}, "structure": {"cell": {"a": 10.56, "b": 9.745, "c": 5.656, "beta": 106.64}, "sites": [["Na", "4e", 0, 0.1829, 0.25], ["Gd", "4e", 0, 0.6116, 0.25], ["Ge", "8f", 0.2085, 0.086, 0.7407], ["O", "8f", 0.1197, 0.4207, 0.1547], ["O", "8f", 0.1375, 0.2435, 0.6558], ["O", "8f", 0.1429, 0.0204, 0.9765]], "relaxed_in": "r²SCAN", "starting_structure": "a calculated one from the Open Quantum Materials Database"}, "ground_state": {"method": "r²SCAN", "program": "dft", "energy_above_hull_meV_per_atom": 20, "band_gap_eV": 4.14, "magnetic_order": "antiferromagnetic"}, "notes_on_the_results": {"notes": ["The valence bands are as high at the zone-boundary point k = (1, 0, 0), to within 0.01 eV."]}, "run_times": {"this_property": ["HSE06 single point with band energies (20 atoms, 24 k-points, bands at 3 k-points, spin-polarised): 76 s on 16 vCPUs (Intel Xeon)."]}}